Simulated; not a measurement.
{"formula": "TlAgZrTeSeS", "space_group": "P2_1/m", "property": "relaxed structure and formation energy", "method": {"name": "r²SCAN+rVV10", "program": "our DFT code"}, "notes": ["A learned potential took the relaxation's first steps, and DFT finished it. No distortion of lower symmetry was looked for, except any that an order of spins or orbitals brings, so the crystal may be unstable against one.", "The values with spin–orbit coupling rest on a further run, with no atom moved. All the others leave it out. In our tests on six compounds, our DFT code and VASP differed by 0.01 eV per atom on average in the coupling's effect on the formation energy.", "The hull is built from a list of measured and predicted phases of these elements, in the same method. Most of those were relaxed by a learned potential and then loosely by DFT, which in a few left the potential's cell as it was.", "In our tests the cohesive energies of 22 transition metals missed by 0.4 eV per atom on average, and a compound carries its elements' errors in proportion.", "Without spin–orbit coupling, which lowers free atoms of Tl, Pb, Bi and Po, the cohesive energy is too high.", "Our list of phases has no other structure of this formula, so none was compared.", "r²SCAN+rVV10 puts Cu's and Ag's filled d levels too high, so such a compound's gap is typically 0.6 to 1.1 eV too narrow, and can close."], "caution": "Some of these results are doubtful; see the notes after them.", "structure": {"cell": {"a": 8.329, "b": 3.939, "c": 9.866, "beta": 108.87}, "sites": [["Tl", "2e", 0.2322, 0.25, 0.2516], ["Ag", "2e", 0.0723, 0.25, 0.6058], ["Zr", "2e", 0.6755, 0.25, 0.1471], ["Te", "2e", 0.7115, 0.25, 0.4483], ["Se", "2e", 0.1097, 0.25, 0.8792], ["S", "2e", 0.5384, 0.25, 0.8716]], "relaxed_in": "r²SCAN+rVV10", "before_relaxation": {"source": "a calculated one from the Open Quantum Materials Database", "space_group": "P2_1/m", "cell": {"a": 8.441, "b": 3.956, "c": 10.177, "beta": 110.16}, "sites": [["Tl", "2e", 0.24, 0.25, 0.26], ["Ag", "2e", 0.0722, 0.25, 0.6089], ["Zr", "2e", 0.6755, 0.25, 0.1463], ["Te", "2e", 0.7114, 0.25, 0.4428], ["Se", "2e", 0.1076, 0.25, 0.8759], ["S", "2e", 0.539, 0.25, 0.8749]]}}, "values": {"formation_energy_eV_per_atom": -0.951, "energy_above_hull_meV_per_atom": 12, "cohesive_energy_eV_per_atom": 4.25, "band_gap_eV": 0.0, "states_at_fermi_level_per_eV_per_atom": 0.04, "unenhanced_sommerfeld_coefficient_mJ_per_K2_per_mol_of_atoms": 0.09, "density_g_per_cm3": 6.96, "volume_Å3_per_atom": 25.52, "magnetic_order": "none", "formation_energy_with_spin_orbit_eV_per_atom": -0.924, "band_gap_with_spin_orbit_eV": 0.0, "states_at_fermi_level_with_spin_orbit_per_eV_per_atom": 0.04, "dimensions_of_bonding": 3, "is_polar": false, "nearest_neighbours_Å": {"Zr–S": 2.59, "Ag–Se": 2.61, "Ag–Te": 2.83, "Tl–S": 3.24}, "neighbours": {"Tl": "2 S at 3.24 Å, 3 Se (2 at 3.36 and 1 at 3.48 Å) and 2 Te at 3.46 Å [1 more Te at 3.83 Å]", "Ag": "1 Se at 2.61 Å, 3 Te (2 at 2.83 and 1 at 2.90 Å), 2 Ag at 2.84 Å and 2 Zr at 3.30 Å", "Zr": "3 S (1 at 2.59 and 2 at 2.62 Å), 2 Se at 2.73 Å, 1 Te at 2.89 Å and 2 Ag at 3.30 Å [ZrS₃Se₂Te octahedron, angles 82 to 104°]", "Te": "3 Ag (2 at 2.83 and 1 at 2.90 Å), 1 Zr at 2.89 Å and 2 Tl at 3.46 Å", "Se": "1 Ag at 2.61 Å, 2 Zr at 2.73 Å and 3 Tl (2 at 3.36 and 1 at 3.48 Å)", "S": "3 Zr (1 at 2.59 and 2 at 2.62 Å) and 2 Tl at 3.24 Å"}, "shortest_distances_of_other_pairs_Å": {"Tl–Ag": 3.82, "Zr–Zr": 3.92, "Tl–Tl": 3.94}, "lowest_mixture_of_other_formulas": [{"formula": "TlAgTe", "space_group": "Pnma", "share_of_atoms": 0.5, "formation_energy_eV_per_atom": -0.243, "structure_is_from": "the Materials Project"}, {"formula": "ZrS2", "space_group": "P-3m1", "share_of_atoms": 0.25, "formation_energy_eV_per_atom": -1.796, "structure_is_from": "the Materials Project"}, {"formula": "ZrSe2", "space_group": "P-3m1", "share_of_atoms": 0.25, "formation_energy_eV_per_atom": -1.57, "structure_is_from": "the Materials Project"}], "energy_above_that_mixture_meV_per_atom": 12}, "notes_on_the_results": {"notes": ["The states at the Fermi level are averaged over about 0.1 eV. Its bands overlap so little that this average may be what gives it most of them, so they and the Sommerfeld coefficient are only rough.", "Through its 2 Te, 3 Se and 2 S, Tl shares faces with 2 Tl, edges with 2 Tl, 3 Ag and 4 Zr, and corners with 3 Ag and 6 Zr. Through its 3 Te and 1 Se, Ag shares edges with 3 Tl, 2 Ag and 2 Zr, and corners with 3 Tl, 2 Ag (Ag–Te–Ag 88°) and 1 Zr. Through its 1 Te, 2 Se and 3 S, Zr shares edges with 4 Tl, 2 Ag and 4 Zr, and corners with 6 Tl and 1 Ag.", "The formation energy is relative to hcp Tl, fcc Ag, ω-Zr (lower in r²SCAN+rVV10 than its usual form), trigonal Te, trigonal Se and orthorhombic S₈.", "No lower state came from starting with parallel spins.", "Any gap is under 0.05 eV, as the valence and conduction bands touch or nearly do. They are at most 0.03 eV apart.", "With spin–orbit coupling any gap is at most 0.03 eV."], "on_the_method": {"known_error": "On compounds with a large volume per atom in our tests, it missed measured formation enthalpies by 0.06 eV per atom and volumes by 1.7% on average. Its competing phases and elements may have used any of our builds. Put on one zero, their energies agreed within 0.13 meV per atom in nine of ten, but about one magnetic run in fifty ended in another state."}}, "run_times": {"relaxation_and_ground_state": ["The learned potential PET-MAD, first guess at the structure, which DFT may not use (12 atoms): 13 s on 4 vCPUs (AMD EPYC).", "Our DFT code, r²SCAN+rVV10 single point (12 atoms, 36 k-points, spin-polarised): 24 s on 4 vCPUs (Intel Xeon).", "Our DFT code, r²SCAN+rVV10 single point, 3 runs (12 atoms, 120 k-points, light settings): from 9 s to 15 s (spin-polarised) on 16 vCPUs (Intel Xeon), summing to 34 s.", "Our DFT code, r²SCAN+rVV10 relaxation, 2 runs (12 atoms): 25 s (280 k-points, 2 steps) and 26 s (120 k-points, 8 steps) on 16 vCPUs (Intel Xeon).", "Our DFT code, r²SCAN+rVV10 single point with band energies, 2 runs (12 atoms, 160 k-points): 17 s (bands at 24 k-points) and 23 s (bands at 241 k-points) on 16 vCPUs (Intel Xeon).", "Our DFT code, r²SCAN+rVV10 single point with density of states (12 atoms, 70 k-points, 560-point k-mesh for the density of states): 28 s on 16 vCPUs (Intel Xeon).", "Our DFT code, r²SCAN+rVV10+SOC single point with density of states (12 atoms, 70 k-points, 560-point k-mesh for the density of states): 4.5 min on 16 vCPUs (Intel Xeon).", "Our DFT code, r²SCAN+rVV10+SOC single point with band energies (12 atoms, 70 k-points, bands at 14 k-points): 23 s on 16 vCPUs (Intel Xeon).", "Together these used 2.0 vCPU-hours."]}}